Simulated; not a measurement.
{"formula": "CsPu2F7", "space_group": "Cmmm", "property": "effective masses", "method": {"name": "r²SCAN without spin–orbit coupling or phonons, as the bare bands' conductivity masses, averaged over each edge's carriers at 300 K", "program": "The DFT code and BoltzTraP2 26.3.1"}, "notes": ["A carrier's mass is the harmonic mean over directions.", "The distance to the next band is the least at one k-point, among the states within 0.1 eV of the edge.", "The moments are held in their order, which a real crystal may have lost at 300 K. Another order, even of nearly the same energy, can halve or double a heavy mass.", "Values are capped at 50 mₑ. A heavier mass is only rough, and the interpolation's noise can make it far too light.", "In reality an actinide's 5f bands are much changed by spin–orbit coupling and by correlation, which are left out, so the figures for any edge that is made of them are only a rough guide.", "The remaining notes are on the crystal's structure and ground state.", "A partly filled 5f shell has several states in r²SCAN, and a calculation can end in one that is up to 0.1 eV per atom above the lowest, with another gap and another ranking of the magnetic orders.", "r²SCAN puts the filled 5f levels of plutonium too high and the empty ones too low, so the real gap may be much wider than r²SCAN's, as it was by 1.5 to 2 eV in our tests of three dioxides.", "With spin–orbit coupling a gap in r²SCAN is usually too narrow, so it needn't be nearer the real one than the gap without.", "r²SCAN can choose the wrong magnetic order, or give one to a crystal that really has none."], "caution": "Some of these results are doubtful; see the notes after them.", "structure": {"cell": {"a": 7.347, "b": 12.146, "c": 4.573}, "sites": [["Cs", "2a", 0, 0, 0], ["Pu", "4j", 0, 0.3096, 0.5], ["F", "2c", 0.5, 0, 0.5], ["F", "4i", 0, 0.2985, 0], ["F", "8q", 0.1869, 0.1485, 0.5]], "relaxed_in": "r²SCAN", "starting_structure": "a calculated one from the Alexandria database"}, "values": {"electron_mass_mₑ": "over 50", "electron_masses_by_direction_mₑ": {"along a": "over 50", "along b": "over 50", "along c": "over 50"}, "electron_density_of_states_mass_mₑ": 26, "effective_density_of_conduction_states_at_300_K_per_cm3": 3.3e+21, "distance_to_the_next_conduction_band_of_its_spin_eV": 0.14, "hole_mass_mₑ": "over 50", "hole_masses_by_direction_mₑ": {"along a": "over 50", "along b": "over 50", "along c": "over 50"}, "hole_density_of_states_mass_mₑ": "over 50", "distance_to_the_next_valence_band_of_its_spin_eV": 0.01}, "ground_state": {"method": "r²SCAN", "program": "dft", "energy_above_hull_meV_per_atom": 50, "magnetic_order": "antiferromagnetic"}, "notes_on_the_results": {"notes": ["Electrons: 70 mₑ along a, 2700 along b and over 23000 along c, with a harmonic mean of 200. Their density-of-states mass, with all bands and valleys, is 25.6 mₑ. At the edge's own wavevector, the next band of its spin lies 0.15 eV higher. Among the states within 0.1 eV of the edge, that vertical distance falls to about 0.14 eV.", "Holes: 2700 mₑ along a, 6300 along b and 12000 along c, with a harmonic mean of 4900. Their density-of-states mass, with all bands and valleys, is 51 mₑ. At the edge's own wavevector, the next band of its spin lies 0.01 eV lower. Among the states within 0.1 eV of the edge, that vertical distance is no smaller.", "The gap of these bands, 1.24 eV, is well under HSE06's, 3.89, so their edges may be other states than the real ones, or have other shapes.", "The magnetic cell is twice as large as the crystal's primitive cell. That folds the bands, so the next band can be the same one, brought from another wavevector.", "The remaining notes are on the crystal's structure and ground state.", "The ground state's moments on plutonium are the spins alone, without the orbital moments that spin–orbit coupling brings. The real moments on plutonium, and their order, may be quite different, or they may vanish."], "on_the_method": {"known_error": "We have no test on magnets or on bands as narrow as its electrons' and holes', whose masses depend strongly on the functional, and whose real carriers often hop as small polarons."}}, "run_times": {"this_property": ["r²SCAN single point with band energies, 4 runs (20 atoms, 96 k-points, spin-polarised): from 17 s (bands at 30 k-points) to 2.9 min (bands at 320 k-points) on 16 vCPUs, summing to 5.2 min.", "BoltzTraP2, band interpolation and Boltzmann transport (20 atoms, 22 bands, 30 irreducible k-points): 12 s on 4 vCPUs (AMD EPYC).", "Together these used 85 vCPU-minutes."]}}